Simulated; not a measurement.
{"property": "XPS core-level shifts at a defect", "host": "4H-SiC", "formula": "SiC", "space_group": "P6_3mc", "defect": "Cl on a site of C next to Ga on a site of Si", "symbol": "Cl_C–Ga_Si(-2)", "charge": -2, "series": ["Core-level shifts of Cl in 4H-SiC", "Core-level shifts of Ga in 4H-SiC", "Core-level shifts of the host's atoms around a guest on a site of C next to Ga on a site of Si in 4H-SiC"], "method": "Every value is calculated by DFT, and not measured, in the plane-wave PAW program VASP 6.6.1. The cell has 160 sites, on a lattice from r²SCAN in our DFT code, with one mean-value k-point, a cutoff of 410 eV, a finer grid for the density than usual and the PAW files C, Cl_GW, Ga_d_GW and Si_GW. The start is the lowest state of this charge in an earlier search of many sites, shapes and spins, in r²SCAN and HSE06. Its relaxation is in the meta-GGA r²SCAN, as a closed shell. That state's bonds, charges and core levels are used to choose at most three atoms, within 5.5 Å of the defect. On that structure, r²SCAN, the screened hybrid HSE06 and the GGA PBEsol give each one's binding energy as the difference of two total energies (ΔSCF), without and with a whole core hole. Its electron leaves the cell, the valence electrons relax, and the atoms and the other core electrons are held. The hole has no spin, and there is no spin–orbit coupling. Such an energy holds a constant of the PAW file, so only its shift is given, from a reference in the same supercell. Our own code aligns each cell with the perfect one by its far atoms' core levels, and takes out the potential of a charged defect's images, as Kumagai and Oba's point charges (Phys. Rev. B 89, 195205) in the crystal's calculated static permittivity. Bader charges are from critic2, with the smooth valence density summed in the whole density's basins, so they can differ from all-electron ones. The warm-ups start from neutral atoms' density, which in a charged cell draws a harmless warning from VASP's mixer (BRMIX).", "definitions": "A positive shift is to a higher binding energy. It's that between two peaks of one sample, with one Fermi level, in the limit of few defects. A defect that moves the Fermi level also moves all the peaks together, which isn't counted. A charged defect's own potential is counted, with no screening by free carriers or by a nearby defect of the other sign. The initial-state part is from the Kohn–Sham core level in the ground state, and the screening part is the rest, which is negative where the electrons screen the hole better than at the reference. The final state is the one that an SCF with a closed shell reached, and there are no satellites, widths or intensities. Few atoms lie beside a dilute defect, so a shift doesn't show that its peak could be seen. A small v is a vacancy.", "lab_check": "This method missed its lab check, whose mark was a mean miss of 25%. On 36 shifts of a host's atom with one or two known bonds changed, r²SCAN's mean miss was 0.63 eV, or 56% of the measured shifts' mean size (59% in HSE06 and 52% in PBEsol). Of the 34 that were measured at 0.3 eV or more, it gave 33 the right sign and 1 almost no shift, but it gave the smaller shift of Si–H in silicon the wrong sign. All are lines of O, C, Si, Ge or As, so no metal's line was checked, and none was measured at a lone defect in a bulk crystal. They are of the same bond at a surface, at an interface or in a film, where its strain, screening and charge differ. Our shift was too large in 13 of the 14 where our defect was charged (mostly O–H), and too small in 15 of the 22 where it was neutral. On 6 shifts between two forms of a guest, mostly in heavily doped or implanted samples, r²SCAN's mean miss was 2.55 eV (89%), with every sign right. Most of that miss is from two shifts in SiO₂ between forms of opposite charge, which it made about 2.5 times too large.", "known_error": "In our tests in r²SCAN, a cell about twice as large moved 35 shifts at 16 charged defects by a mean 0.02 eV (1.5% of their mean size) and at most 0.08, and 12 shifts at 6 neutral ones by a mean 0.04 eV (6%) and at most 0.15, at a deep defect in silicon. A cutoff of 600 eV with harder PAW files for the light elements moved 20 shifts by a mean 0.01 eV (0.7%). Like atoms' core levels in the perfect cells differ by up to 0.04 eV, and mostly by under 0.01, so a shift of under 0.1 eV means little. Searching 61 defects again, with three times the random moves, found a lower state at 7 of their 183 stable charges (4%).", "notes": ["In our tests on a few gas molecules, the frozen core of this PAW file for Si made Si 2p shifts about 10% larger than all-electron ΔSCF's in PySCF with bonds to F or Cl, and about 20% with bonds to O."], "lines": [{"line": "Cl 2p", "atom": "Cl1", "which": "the defect's own Cl", "neighbours_in_r²SCAN": "3 Si at 2.13 to 2.60 Å and 1 Ga at 2.30 Å", "Bader_charge_in_r²SCAN_e": -0.82, "against": "the line of Cl_C(+3) in the same crystal", "shift_eV": {"r²SCAN": -3.2, "HSE06": -3.24, "PBEsol": -3.07}, "agreement_between_methods": "The three methods agree on the sign. They span 0.17 eV, or 5% of their mean size.", "parts_in_r²SCAN_eV": {"initial_state": -3.32, "screening": 0.12}, "alignment_and_images_included_in_r²SCAN_eV": -1.59, "reference_sites_in_r²SCAN": [{"neighbours": "4 Si at 2.28 to 2.38 Å", "Bader_charge_e": -0.92}]}, {"line": "Ga 2p", "atom": "Ga2", "which": "the defect's own Ga", "neighbours_in_r²SCAN": "3 C at 1.94 Å and 1 Cl at 2.30 Å", "Bader_charge_in_r²SCAN_e": 1.28, "against": "the line of Ga_Si(-1) in the same crystal", "shift_eV": {"r²SCAN": 0.7, "HSE06": 0.71, "PBEsol": 0.6}, "agreement_between_methods": "The three methods agree on the sign. They span 0.11 eV, or 16% of their mean size.", "parts_in_r²SCAN_eV": {"initial_state": 0.68, "screening": 0.02}, "alignment_and_images_included_in_r²SCAN_eV": -0.17, "reference_sites_in_r²SCAN": [{"neighbours": "4 C at 2.00 to 2.01 Å", "Bader_charge_e": 1.25}]}, {"line": "Si 2p", "atom": "Si8", "which": "the Si whose bonds the defect changes most, or one of several such, which is on or near a site of its own, 2.6 Å from the nearest part of the defect", "neighbours_in_r²SCAN": "3 C at 1.85 to 1.86 Å and 3 Si at 2.48 to 2.49 Å", "Bader_charge_in_r²SCAN_e": 1.9, "against": "the line of Si on the same kind of site in the perfect crystal", "shift_eV": {"r²SCAN": -1.71, "HSE06": -1.76, "PBEsol": -1.56}, "shift_from_the_mean_line_of_all_its_sites_eV": {"r²SCAN": -1.69, "HSE06": -1.75, "PBEsol": -1.54}, "agreement_between_methods": "The three methods agree on the sign. They span 0.20 eV, or 12% of their mean size.", "parts_in_r²SCAN_eV": {"initial_state": -1.29, "screening": -0.42}, "alignment_and_images_included_in_r²SCAN_eV": -0.5, "reference_sites_in_r²SCAN": [{"share": 0.5, "neighbours": "4 C at 1.88 to 1.89 Å", "Bader_charge_e": 2.77, "shift_from_the_mean_eV": -0.02}, {"is_this_atom's": true, "share": 0.5, "neighbours": "4 C at 1.89 to 1.90 Å", "Bader_charge_e": 2.76, "shift_from_the_mean_eV": 0.02}]}], "structure_in_r²SCAN": {"shape": "One Cl lies on a 4-fold site of C, with 3 Si at 2.13 to 2.60 Å and 1 Ga at 2.30 Å. One Ga lies 0.32 Å from a 4-fold site of Si, with 3 C at 1.94 Å and 1 Cl at 2.30 Å. Those two atoms are 2.30 Å apart. Of the host's other atoms, these have drawn together: Si–Si from 3.08 to 2.49 Å, Si–Si from 3.08 to 2.49 Å, Si–Si from 3.08 to 2.50 Å, Si–Si from 3.08 to 2.48 Å and Si–Si from 3.08 to 2.48 Å, and 1 more pairs. The site of C that holds Cl is of kind 1 of 2, which has 4 Si at 1.88 to 1.90 Å in the perfect crystal. The site of Si that holds Ga is of kind 1 of 2, which has 4 C at 1.88 to 1.89 Å in the perfect crystal.", "largest_force_eV_per_Å": 0.02, "nearest_and_most_shifted_atoms": {"columns": "atom, x, y and z (Å from the defect's middle), Bader charge (e), and initial-state shift (eV; C 1s, Cl 2p, Ga 2p and Si 2p) from its own site in the perfect crystal, or for one of the defect's own atoms from its reference", "rows": ["Cl1 -0.943 -0.541 -0.377 -0.82 -3.32", "Ga2 0.944 0.541 0.377 +1.28 +0.68", "C3 2.342 -0.556 -0.392 -2.53 -0.77", "C4 0.688 2.304 -0.394 -2.53 -0.75", "C5 0.695 0.399 2.298 -2.54 -0.72", "Si6 -2.627 0.531 0.368 +2.77 +0.31", "Si7 -0.849 -2.945 0.525 +1.95 -1.16", "Si8 -0.846 -0.498 -2.974 +1.90 -1.29", "Si9 2.234 3.099 0.257 +2.78 -0.52", "Si10 3.807 0.380 0.260 +2.77 -0.52", "Si11 2.240 1.289 2.830 +2.77 -0.51", "C12 -3.967 -0.496 -0.352 -2.79 -0.25", "C13 -2.453 -3.175 -0.379 -2.83 -0.61", "C14 -2.451 0.425 -2.887 -2.85 -0.63", "C15 -0.848 -2.349 -2.888 -2.84 -0.69", "C16 -2.408 0.402 2.188 -2.79 -0.23", "Si17 2.245 -2.280 0.269 +2.80 -0.71", "C18 -0.847 1.313 -5.433 -2.80 -0.73"]}, "references": {"Cl_C(+3)": "One Cl lies on a 4-fold site of C, with 4 Si at 2.28 to 2.38 Å. The site of C that holds Cl is of kind 2 of 2, which has 4 Si at 1.89 Å in the perfect crystal.", "Ga_Si(-1)": "One Ga lies on a 4-fold site of Si, with 4 C at 2.00 to 2.01 Å. The site of Si that holds Ga is of kind 2 of 2, which has 4 C at 1.89 to 1.90 Å in the perfect crystal."}, "primitive_cell_Å": ["3.0779 0.0000 0.0000", "-1.5390 2.6655 0.0000", "0.0000 0.0000 10.0772"], "supercell_matrix": [[0, 4, 0], [2, -1, -1], [-5, -2, 0]], "nearest_image_Å": 12.3}, "run_times": ["r²SCAN relaxation in VASP, with core levels and a triplet's single point, 3 runs (160 atoms): 262 to 657 s each on 16 vCPUs (AMD EPYC).", "r²SCAN relaxation of the perfect cell in VASP, with core levels (160 atoms): 178 s on 16 vCPUs (AMD EPYC).", "r²SCAN single point in VASP, and its Bader charges in critic2, 4 runs (160 atoms): 277 to 429 s each on 16 vCPUs (AMD EPYC, Intel Xeon).", "r²SCAN single points without a core hole and with each, in VASP, from a semilocal warm-up, 5 runs (160 atoms): 252 to 649 s each on 16 vCPUs (AMD EPYC, Intel Xeon).", "HSE06 single point without a core hole, in VASP, from a semilocal warm-up, 4 runs (160 atoms): 452 to 788 s each on 16 vCPUs (AMD EPYC, Intel Xeon).", "HSE06 single point with a core hole, in VASP, from a semilocal warm-up, 9 runs (160 atoms): 405 to 798 s each on 16 vCPUs (AMD EPYC, Intel Xeon).", "PBEsol single points without a core hole and with each, in VASP, from a semilocal warm-up, 5 runs (160 atoms): 139 to 379 s each on 16 vCPUs (AMD EPYC, Intel Xeon).", "PBEsol single point without a core hole, in VASP, from a semilocal warm-up (160 atoms): 79 s on 16 vCPUs (AMD EPYC)."]}